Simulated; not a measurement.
{"property": "core-level binding energies and their shifts (XPS)", "surface": "amorphous HfO₂ with 6.7 OH per nm²", "species": "HBr (hydrogen bromide), after a reaction on the surface. It is split into Br (with no bond to the surface) and H (bonded to the surface's O). Within the adsorbate 1 Br–H bond opened.", "structure_from": "r²SCAN+rVV10 in our DFT code relaxed it, after a search with a learned potential. That search was for the whole adsorbate and met this product on the way, so other products may lie lower, and the barrier to it wasn't calculated. In that functional it lies at -1.47 eV from the clean slab and the free adsorbate.", "series": ["Core levels of the products of the adsorption of the hydrides of Ge, As, Se and Br on amorphous HfO₂ with 6.7 OH per nm², changing the element", "Core levels of the products of the adsorption of the hydrogen halides on amorphous HfO₂ with 6.7 OH per nm², changing the halogen", "Core levels of the products of the adsorption of HBr on hydroxylated amorphous oxides, changing the oxide", "Core levels of the products of the adsorption of HBr on hydroxylated HfO₂, changing its form and face", "Core levels of the products of the adsorption of HBr on amorphous HfO₂, changing how the surface is ended"], "slab": "The slab was cut from a glass that the learned potential PET-MAD-S 1.6 quenched from the melt, and that r²SCAN+rVV10 relaxed to zero stress. Its lower part is held, and carries three split water molecules. That potential placed the water, and annealed the slab, and r²SCAN+rVV10 then chose among several forms. Here its cell has 63 O, 28 Hf, 15 H and Br in all, on 1.19 nm², which makes 0.84 of the added species per nm². This is one patch of 1.2 nm² of one glass, whose sites differ from each other and from other patches'.", "definition": "A binding energy is the energy that takes one electron out of that atom's core shell, with the other electrons relaxed and the nuclei held, as in the main line of an X-ray photoelectron spectrum (XPS). It counts from the clean face's vacuum level, with the substrate's own lines held where they are on the clean face, as spectra are aligned in practice. A measured spectrum counts from the sample's Fermi level, and so lies several eV lower, so it's the distances between the lines here, the substrate's included, that compare with one. A shift is this line less the other, so that a positive one is a higher binding energy. Its initial-state part is the change in the depth of the shell's Kohn–Sham level without a hole, and its final-state part is the rest, which is negative where the hole is better screened. Satellites, multiplets and vibrations are left out.", "method": "Plane-wave PAW DFT in VASP 6.6.1, in r²SCAN, HSE06 and PBEsol, all on that one structure, with a cutoff of 450 eV, real-space projectors, Gaussian smearing of 0.05 eV, the Γ point, and the Coulomb kernel cut off across the vacuum. The PAW files are O, Hf_sv_GW, H and Br_GW. Each energy is the difference of two self-consistent total energies, with and without the hole (ΔSCF). The hole is spherical and has no spin, and the rest of the core is frozen. The runs have no spin. The electron leaves the slab. Our own classical correction turns the thin slab, with a hole in every cell, into a thick solid with one hole. It treats the hole as a charge in a layered dielectric (after Komsa and Pasquarello, Phys. Rev. Lett. 110, 095505, 2013), whose permittivity is the slab's own answer to a field in r²SCAN. With a hole the bands' fillings are held, with few or no empty bands, so VASP's warnings of too few bands and of their order are expected. The energy is minimised until a step gains under 3 meV, or for at most 16 steps (twice, if those still gain over 30), in PBEsol from the ground state's orbitals, and then in each other functional from the last one's. That aims at the state which grows out of the ground state, though where the hole pulls an empty level down, electrons can drift into it. Charges are Bader's, from critic2, and count the hole's own. They're only a rough guide to a shift, since a hole makes its atom's basin swell, and the border between two atoms of one element moves easily. So a species' gain of Bader electrons overstates what the hole draws from the slab, most of all where its atom is bonded to the surface. A bond here is a distance within about 0.4 Å of the sum of two covalent radii.", "scale": "The calculation gives only differences, so each functional is made to match one measured line of each element, which no shift depends on: Br 3d5/2 at 77.36 eV in HBr gas (as given by Beach, 1985); O 1s at 539.9 eV in H2O gas (as given by Ozaki et al., 2016); Hf 4f7/2 at 14.2 eV from the Fermi level in hafnium (as given by the X-Ray Data Booklet), with HSE06 made to match r²SCAN on HfCl4 gas instead. ", "known_errors": "Our lab check was on OH, water and small molecules on oxides, half of them on TiO₂. r²SCAN missed 14 measured shifts between two lines of one element in one sample by 0.30 eV on average, or 11% of their mean size (HSE06 by 0.31 eV and PBEsol by 0.29 eV), and by 1.1 at most, and had the right sign in 14 of the 14 of 0.2 eV or more. It missed 4 distances between lines of unlike elements by 0.34 eV on average, or 0.16% (HSE06 by 0.26 eV and PBEsol by 0.53 eV), and by 0.5 at most. That met our own marks. It had no case like this one, with such a species on this sort of substrate, so these values' errors may be larger. The scale of Hf is set in a metallic crystal, and carries over to other materials less well. On such scales r²SCAN's binding energies of gases were off from measurements by -0.1 to +0.1 eV for Sn, -1.2 to -0.3 eV for Ti, -1.1 to -0.3 eV for Cr, +0.3 to +0.4 eV for Fe and +0.2 to +0.9 eV for Co (at most 0.3%), and no other element was tested. A distance between such a line and another element's has that error too, and shifts between like compounds should be surer. On the molecules by which we chose the PAW files, r²SCAN's shifts differed on average from those of all-electron PySCF, whose whole core relaxes, by 0.08 eV for Br (3%; 4 molecules; 0.01 eV in the final-state part alone), 0.03 eV for O (2%; 8 molecules; 0.05 eV in the final-state part alone) and 0.04 eV for Hf (2%; 3 molecules; 0.25 eV in the final-state part alone). In tests on a few insulators and semiconductors, a line moved by 0.03 eV on average and 0.16 at most with the holes twice as far apart, at the same coverage (21 holes, in PBEsol); by 0.03 eV on average and 0.10 at most with a thicker slab (9 holes, in PBEsol); by 0.01 eV on average and 0.08 at most with a finer k-mesh (15 holes, in PBEsol); by 0.03 eV on average and 0.13 at most with a cutoff of 600 eV and exact projectors (9 holes, in r²SCAN). Between our thin slabs of one compound, the distance of the substrate's own lines from each other varies by up to about 0.4 eV (0.7 in SrTiO₃). No shift of a surface species from a free molecule was checked against measurements, and such a one also has the error of the face's vacuum level. The lines are for this coverage, and include the field of the species in the other cells. In three PBEsol tests outside metals, a quarter of the coverage moved a line by 0.14 to 0.37 eV, or 14 to 27% of the species' change to the vacuum level. A line also depends on its structure: bonds 0.02 Å shorter moved one molecule's Hf 4f by 0.22 eV.", "substrate": {"about": "Its own lines are of a hole on one atom near the clean slab's middle, which is only 6 Å under its outermost atoms, moved by their initial-state shifts to the mean of that element's atoms there.", "binding_energy_eV": {"Hf 4f7/2": {"r²SCAN": 20.53, "HSE06": 20.5, "PBEsol": 20.19}, "O 1s": {"r²SCAN": 534.35, "HSE06": 534.35, "PBEsol": 534.51}}, "standard_deviation_of_those_atoms'_levels_in_r²SCAN_eV": {"Hf": 0.2, "O": 0.3}, "electronic_permittivity_in_the_slab's_middle_in_r²SCAN": 4.4, "change_of_the_vacuum_level_from_the_clean_face's_in_r²SCAN_eV": 0.91}, "lines": [{"line": "Br 3d5/2", "atom": "Br1", "which_is": "Br (which has no bond to the surface)", "atoms_like_it_with_itself": 1, "hydrogen_bonds": ["accepted from O, 2.35 Å from the H", "accepted from O, 2.45 Å from the H", "accepted from O, 2.29 Å from the H", "accepted from O, 2.51 Å from the H", "accepted from O, 2.50 Å from the H"], "height_over_the_clean_face's_outermost_heavy_atom_ang": 0.3, "binding_energy_eV": {"r²SCAN": 72.59, "HSE06": 72.57, "PBEsol": 72.73}, "shifts": [{"from": "free HBr's Br bonded to H", "eV": {"r²SCAN": -4.77, "HSE06": -4.79, "PBEsol": -4.63}, "initial-state_part_in_r²SCAN_eV": -2.61, "final-state_part_in_r²SCAN_eV": -2.16}], "in_r²SCAN": {"bader_charge_without_and_with_the_hole_e": [-0.74, 0.06], "species'_gain_of_bader_electrons_with_the_hole": 0.2, "correction_for_the_hole's_images_already_included_eV": 2.88}}, {"line": "O 1s", "atom": "O2", "which_is": "surface O bonded to 2 H and Hf", "atoms_like_it_with_itself": 1, "bond_lengths_ang": {"H": [0.97, 1.04], "Hf": [2.21]}, "hydrogen_bonds": ["donated to O, 1.51 Å from the H", "donated to Br, 2.50 Å from the H"], "height_over_the_clean_face's_outermost_heavy_atom_ang": -0.1, "binding_energy_eV": {"r²SCAN": 537.49, "HSE06": 537.5, "PBEsol": 537.4}, "shifts": [{"from": "the substrate's own line", "eV": {"r²SCAN": 3.14, "HSE06": 3.15, "PBEsol": 2.89}, "initial-state_part_in_r²SCAN_eV": 1.5, "final-state_part_in_r²SCAN_eV": 1.64}], "in_r²SCAN": {"bader_charge_without_and_with_the_hole_e": [-1.33, -0.82], "correction_for_the_hole's_images_already_included_eV": 2.79}}], "agreement_of_the_functionals": {"shifts_whose_sign_they_agree_on": 2, "shifts_whose_sign_they_disagree_on": 0, "their_mean_span": "0.21 eV, or 5% of the shifts' mean size"}, "clean_face's_top_atoms'_binding_energies_in_r²SCAN_eV": ["O bonded to H and 2 Hf, 2.6 Å deep: 535.39", "O bonded to H and 2 Hf, 1.3 Å deep: 536.52", "O bonded to H and Hf, 1.5 Å deep: 535.20", "O bonded to 3 Hf, 3.4 Å deep: 534.43", "O bonded to 4 Hf, 3.5 Å deep: 533.94", "O bonded to 4 Hf, 3.2 Å deep: 534.44"], "structure": {"about": "In Å, with z along the outward normal. The atoms with lines are numbered, and the rest of the species and the slab's nearest atoms follow.", "cell_ang": [[11.045, 0.0, 0.0], [-0.301, 10.819, 0.0], [0.0, 0.0, 23.0]], "atoms": ["Br1 0.00 0.00 0.00", "O2 0.67 -3.18 -0.43", "H 0.26 -2.48 0.11", "H 1.47 -2.65 -0.85", "Hf -0.49 -4.04 -2.11", "H -1.29 -1.56 -1.06", "H 1.29 1.35 -1.44", "H -1.50 1.43 -1.30", "H 2.10 -0.89 -1.05", "O 2.43 -1.68 -1.49", "H 0.96 -5.72 -0.46", "O 1.17 -3.36 -3.05", "O -1.65 -2.28 -1.63", "O 0.42 -5.82 -1.25", "O -1.52 1.97 -2.11", "O 1.56 2.09 -2.02"]}, "run_times": ["the ground state of a slab in VASP, in PBEsol and then r²SCAN and then HSE06, with its answer to a field (107 atoms): 1,866 s on 16 vCPUs (Intel Xeon).", "a core hole of a slab in VASP, in PBEsol and then r²SCAN and then HSE06, 2 runs (107 atoms): 1,099 to 1,492 s each on 16 vCPUs (AMD EPYC)."]}